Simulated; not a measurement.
{"material": "amorphous Sn₆₀In₂₆Ga₁₄ oxide", "family": "amorphous oxide semiconductors", "design": {"base": "Sn", "second": "In", "second_percent": 26, "third": "Ga", "third_percent": 14, "fourth": null, "fourth_percent": 0}, "nominal_atomic_percent": {"Ga": 5.0, "In": 9.29, "O": 64.29, "Sn": 21.43}, "method": "The learned potential PET-MAD-S 1.6 cooled 6 melts of about 98 atoms (starting temperature 3400 to 3700 K) at 76 to 81 K/ps, with its pressure corrected to DFT's, to 45% of their starting temperature, and then to 300 K in a few ps. r²SCAN+rVV10 then relaxed each glass's atoms and volume at 0 K. Springs kept the hot anions from pairing. So fast a quench leaves more disorder than a real glass has, and the composition may really crystallise or unmix. VASP then calculated the cells in r²SCAN+rVV10 at one k-point, without spin. A cell counts as relaxed if no force is over 0.15 eV/Å. A learned potential proposes how the ions follow a strain or a field, and directions in which it slides are pinned. That can leave one cell's modulus a fifth too high. The moduli are Voigt's averages, an upper bound. Neighbours are counted within 1.32 times the cation's usual distance to its three nearest anions, and their means are over the cations. The mean bond length averages each kind of bond's median. The formation energy is from the elements' crystals and molecules, whose runs had their own cutoff and k-meshes, with no correction. The electrons' responses are plain r²SCAN's. ε∞ is from our DFT code, by perturbation theory on a 3×3×3 mesh, with the cells as VASP had relaxed them. The ions' part of κ is VASP's, with Born charges from a finite field at one k-point. The spectrum is VASP's, of independent electrons on a 3×3×3 mesh, with the empty bands raised by HSE06's shift. Tauc's line is fitted where α is 30,000 to 200,000 per cm, and no gap is given where it ends well below the cells' lowest transitions. The index is at 633 nm, from our DFT code's ε∞, with that spectrum's dispersion.", "check_against_measurements": {"summary": "Against measurements on dense films and bulk glasses of oxides and oxynitrides, this method's mean error, and its root-mean-square error in a change, were: density 1% low and 5% (45 cases); Young's modulus 18% low and 21% (29 cases); index 1% high and 3% (34 cases); dielectric constant κ 3% low and 37% (76 cases); Tauc gap 13% low and 23% (31 cases, and 1 with no value). Over amorphous materials of all sorts, they were 1% high and 2% for 50 bond lengths, and 1% high and 13% for 53 coordination numbers. No formation energy or thermal conductivity was compared. Those cases had ε∞ from VASP's finite field at one k-point, so the index and κ with our DFT code's ε∞ haven't been compared with measurements.", "properties": {"density": {"bar": "met", "least_change_taken_as_resolved": "12%"}, "Young's modulus": {"bar": "missed, with an error in a change of 21% (23% among films), against a bar of 11% and 64% for predicting no change", "least_change_taken_as_resolved": "26%"}, "refractive index": {"bar": "missed, with an error in a change of 4.1% among films, against a bar of 3.5% and 19% for predicting no change", "least_change_taken_as_resolved": "7%"}, "dielectric constant κ": {"bar": "missed, with an error in a change of 37% (45% among films), against a bar of 15% and 90% for predicting no change", "least_change_taken_as_resolved": "57%"}, "mean bond length": {"bar": "missed, with an error in a change of 2.7% among films, against a bar of 2% and 22% for predicting no change", "least_change_taken_as_resolved": "4%"}, "mean coordination number": {"bar": "missed, with an error in a change of 13% (15% among films), against a bar of 10% and 69% for predicting no change", "least_change_taken_as_resolved": "17%"}}}, "density_g_per_cm3": {"mean": 6.559, "standard_error": 0.033, "cells": 6}, "youngs_modulus_gpa": {"mean": 118.903, "standard_error": 4.659, "cells": 6}, "refractive_index": {"mean": 2.12, "standard_error": 0.003, "cells": 4}, "static_dielectric_constant": {"mean": 15.503, "standard_error": 0.641, "cells": 4}, "mean_coordination": {"mean": 5.676, "standard_error": 0.034, "cells": 6}, "mean_bond_length_angstrom": {"mean": 2.074, "standard_error": 0.002, "cells": 6}, "formation_energy_ev_per_atom": {"mean": -1.795, "standard_error": 0.003, "cells": 6}, "reuss_lower_bound_on_youngs_modulus_gpa": 107.534, "neighbours": {"Ga": {"O": {"number": 4.767, "median_distance_angstrom": 1.921}}, "In": {"O": {"number": 5.796, "median_distance_angstrom": 2.165}}, "O": {"Ga": {"number": 0.378, "median_distance_angstrom": 1.921}, "In": {"number": 0.828, "median_distance_angstrom": 2.165}, "Sn": {"number": 1.947, "median_distance_angstrom": 2.065}}, "Sn": {"O": {"number": 5.841, "median_distance_angstrom": 2.065}}}, "notes_on_the_results": {"remarks": ["HSE06's highest filled and lowest empty levels at Γ, which may be a defect's, lie 2.39, 2.33, 2.25, 2.08 eV apart in the cells. It puts the six levels on each side of the gap 1.11 eV further apart, on average, than r²SCAN does.", "No Tauc gap is given, since the fitted line ends below the cells' lowest transitions.", "The cells' own indices are 2.127, 2.115, 2.114, 2.124, and those cells' mean density is 6.516 g/cm³."]}, "run_times": ["r²SCAN response to a field in our DFT code, 4 runs (98 atoms): 25 to 28 s each on one H100."]}